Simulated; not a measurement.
{"formula": "KEuHgBi", "space_group": "F-43m", "property": "refractive index and optical absorption", "method": {"name": "r²SCAN+rVV10 by independent particles, moved to HSE06's gap, without excitons, local fields, phonons or spin–orbit coupling", "program": "dft", "known_error": "We have no test on magnets, and in our tests on 54 other crystals with direct gaps over 1.2 eV, it missed the refractive index measured below the gap by 3% on average."}, "notes": ["Spin–orbit coupling, which is left out, may change the gap and this spectrum.", "The onsets share the error of HSE06's gap. In our tests on three rock-salt chalcogenides of divalent europium, HSE06's gap was 1 to 1.5 eV narrower than the measured one, and we have no test on its other compounds.", "Coordinates of k are in the reciprocal axes of the conventional cell.", "The remaining notes are on the crystal's structure and ground state.", "r²SCAN can make the volume of a compound of divalent Eu 5% too small.", "r²SCAN puts europium's filled 4f states too high, so the real gap may be much wider than r²SCAN's.", "The ground state's two gaps alone don't show whether spin–orbit coupling has inverted the bands.", "r²SCAN+rVV10 can choose the wrong magnetic order, or give one to a crystal that really has none."], "caution": "Some of these results are doubtful; see the notes after them.", "structure": {"cell": {"a": 8.01}, "sites": [["K", "4a", 0, 0, 0], ["Eu", "4b", 0.5, 0.5, 0.5], ["Hg", "4c", 0.25, 0.25, 0.25], ["Bi", "4d", 0.75, 0.75, 0.75]], "relaxed_in": "r²SCAN+rVV10", "starting_structure": "a calculated one from the Alexandria database"}, "values": {"refractive_index_at_long_wavelengths": 4.16, "electronic_permittivity": 17.3, "refractive_index_at_589_nm": 6.31, "abbe_number": null, "onset_of_direct_absorption_at_1_per_μm_eV": 1.1, "onset_above_band_gap_eV": 0.15, "onset_of_direct_absorption_at_10_per_μm_eV": 1.12, "direct_absorption_at_589_nm_per_μm": 46, "efficiency_of_an_ideal_solar_cell_0.5_μm_thick_by_direct_absorption_percent": 27.0}, "ground_state": {"method": "r²SCAN+rVV10", "program": "dft", "energy_above_hull_meV_per_atom": 21, "magnetic_order": "ferromagnetic"}, "notes_on_the_results": {"notes": ["Every transition is moved up by 0.71 eV, which makes the least direct gap 1.10 eV, as in HSE06. The band gap in HSE06 is 0.95 eV, and without phonons nothing is absorbed between the two.", "The transition across r²SCAN+rVV10's least direct gap, at a point near k = (0.39, 0.04, 0), is allowed: its Kane energy 2|p|²/m is 1.06 eV, as a mean over polarisations.", "Up to 8 eV, the mean ε₂, smoothed by 0.1 eV, has peaks of 16 at 1.3 eV, 30 at 2.2 eV, 29 at 2.8 eV and 6.5 at 7.2 eV.", "Light of 589 nm lies above the direct gap, so the index there is the real part of a complex one, which we haven't tested and which can change fast with the wavelength. The index doesn't rise from 656 nm to 486, where it is 4.42 and 4.14, so it has no Abbe number.", "Sunlight (AM1.5G) offers 50.8 mA/cm² above the band gap of 0.95 eV, of which a film 500 nm thick on a mirror, with no reflection at its front, absorbs 44.2 by direct transitions. With only the radiative loss of a perfect absorber with that gap, a film's efficiency would be 27.0%. That is as uncertain as the absorption near the edge.", "The shift exceeds the gap that it corrects, so the strength of the absorption near the edge is uncertain. Where that absorption is strong, the index is uncertain too, even at long wavelengths. In a magnet one shift for all transitions is crude, and those within an ion's own shell, which colour many such crystals, are missing. With Bi, spin–orbit coupling could lower the edge by anything from almost nothing to about 1.2 eV, and no value from this spectrum is corrected for that. r²SCAN+rVV10 misplaces the f levels of Eu, so the transitions from or to them are unreliable."]}, "run_times": {"this_property": ["HSE06 single point with band energies (4 atoms, 4×4×4 k-mesh, bands at 4 k-points, spin-polarised): 11 s on 16 vCPUs (AMD EPYC).", "PBEsol+U single point (4 atoms, 3×3×3 k-mesh, spin-polarised): 5 s on 4 vCPUs (Intel Xeon).", "HSE06 single point (4 atoms, 4×4×4 k-mesh, spin-polarised): 21 s on 16 vCPUs (Intel Xeon).", "r²SCAN+rVV10 single point with independent-particle optics (4 atoms, 432 k-points, 69 bands, k·p interpolation between the k-points, spin-polarised): 38 s on 4 vCPUs (Intel Xeon).", "r²SCAN+rVV10 single point with independent-particle optics (4 atoms, 432 k-points, 1 k-point for the optics, 19 empty bands, spin-polarised): 31 s on 4 vCPUs (Intel Xeon).", "Together these used 13 vCPU-minutes."]}}